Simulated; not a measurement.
{"formula": "La2Co2Zn3", "space_group": "C2/m", "property": "plasma frequency and Fermi velocity", "method": {"name": "r²SCAN", "program": "The DFT code and BoltzTraP2 26.3.1", "known_error": "In our tests on 28 metals, its plasma frequencies missed the measured ones by 13% in the median and were mostly too high, most of all in the magnets Fe and FeSn, at 1.7 and 2.6 times the measured."}, "notes": ["BoltzTraP2 interpolated the bands from 1690 irreducible k-points. The sums over the Fermi surface are at 300 K, without spin–orbit coupling. The plasma frequency is Drude's, unscreened. All electrons are taken to have one mean free path λ, which isn't calculated. Correlations that make electrons heavier are left out.", "These are the figures of the magnetic order that is given, and can change much with that order.", "The remaining notes are on the crystal's structure and ground state.", "r²SCAN puts the magnetic metals Cr, Fe and Co too low in energy beside many of their compounds, so one that has been made can seem unstable, most of all where that element is among its competing phases.", "r²SCAN can give a metal moments that are too large, or that the real one lacks, and can choose the wrong order."], "values": {"plasma_frequency_eV": 2.2, "rms_fermi_velocity_1e5_m_per_s": 2.54, "resistivity_times_mean_free_path_1e-16_ohm_m2": 28.5, "lowest_plasma_frequency_eV": 1.75, "highest_plasma_frequency_eV": 2.54, "resistivity_times_mean_free_path_along_best_axis_1e-16_ohm_m2": 23.3, "resistivity_times_mean_free_path_along_worst_axis_1e-16_ohm_m2": 39.0}, "structure": {"cell": {"a": 9.904, "b": 4.511, "c": 6.475, "beta": 111.96}, "sites": [["La", "4i", 0.3789, 0, 0.6452], ["Co", "4i", 0.0783, 0, 0.6843], ["Zn", "2a", 0, 0, 0], ["Zn", "4i", 0.2789, 0, 0.1024]], "relaxed_in": "r²SCAN", "starting_structure": "a calculated one from the Alexandria database"}, "ground_state": {"method": "r²SCAN", "program": "dft", "energy_above_hull_meV_per_atom": 150, "magnetic_order": "antiferromagnetic"}, "notes_on_the_results": {"notes": ["The plasma frequency is 2.54 eV along b, 2.25 at 3° from a and 1.75 at 3° from the normal to the ab plane, with a root mean square of 2.20. On their own k-mesh, these sums have 0.55 states per eV and atom at the Fermi level.", "The resistivity times λ is 23.3 × 10⁻¹⁶ Ω m² along b, 27.1 at 9° from a and 39.0 at 9° from the normal to the ab plane, with a harmonic mean of 28.5."]}, "run_times": {"this_property": ["r²SCAN single point with band energies, 9 runs (14 atoms, 384 k-points, spin-polarised): from 53 s (bands at 82 k-points) to 2.1 min (bands at 320 k-points) on 16 vCPUs (AMD EPYC), summing to 13 min.", "BoltzTraP2, band interpolation and Boltzmann transport, 4 runs (14 atoms): from 4 s (16 bands, 82 irreducible k-points) to 17 s (18 bands, 1,690 irreducible k-points) on 4 vCPUs (AMD EPYC), summing to 33 s.", "Together these used 3.5 vCPU-hours."]}}